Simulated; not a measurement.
{"film": "amorphous InGaZnO₄", "defect": "one added F", "series": "Added F atoms in amorphous InGaZnO₄, from site to site", "method": "Plane-wave PAW DFT in our DFT code, at the one k-point (¼, ¼, ¼) and at the film's own fixed lattice. r²SCAN found the structures, with the middle of a smooth cutoff at 330 eV in the searches and then at 540 eV. HSE06, DD-PBE0 and HISS are single points at those structures, at 510 eV. DD-PBE0 has 1/ε∞ = 0.276 of exact exchange, by the film's calculated ε∞, and HISS is a double range-separated hybrid. An even number of electrons was relaxed without spin, and then tested for a lower magnetic state in r²SCAN, but not in the hybrids. \"HSE06, relaxed\" is no single point, but has each structure converged again in HSE06. At each charge DFT relaxed starting structures about the site. Where a first round of those gave a form of the wanted sort, with an even number of electrons, a learned potential proposed more. The lowest form of that sort was taken, which needn't be the lowest in the cell. Where hops were searched, it then settled, step by step, into any lower minimum that it reaches with its charge kept, either over less than 0.2 eV or, if that minimum is no hop away, by a way no higher than its lowest hop. The film wasn't annealed about it. Only the ion F⁻ was searched, between the film's atoms or in the place of an O that it pushes out. The first starts lay within about 3.5 Å of the chosen O, and were followed wherever they relaxed to. A formation energy has the Fermi level at the same method's conduction edge, counts F from ½F₂ at rest, and has Kumagai and Oba's correction for a charge's images. The edges are from a 2×2×2 mesh through Γ. Electrons that spread over more than a quarter of the atoms are the band's, and give no value. Atoms' charges and spins, lengths and harmonic wavenumbers are r²SCAN's, the last with all but the defect's own atoms held. A free energy adds the ideal gases, those atoms' modes and an O₂'s spin states, less the chosen O's three modes for each O of the film that those atoms include or replace, and no other change in the film's vibrations or edges. To see whether the glass itself had relaxed, each of r²SCAN's forms was undone and relaxed, which can miss a gain. A form one hop away wasn't, and may include one. It's the end of a hop that was recorded, and others may end lower. In, Ga and Zn count as bonded to O, F or N within 2.65, 2.35 and 2.5 Å, and to Cl within 0.35 more. Two anions are bonded within 2.1 Å, or 2.3 with Cl. A metal's count of O leaves out an added O₂. Its bond to O is broken or made if it passes that length by 0.15 Å on both sides. Coordinates are in Å from the middle of the defect's anions, or from the O that has most of a lone hole, as are a form's distances to the chosen site and to other forms. The film's change leaves out any atom that is added or taken out, with its bonds.", "film's_making": "The film is modelled by 8 cubic, periodic and stoichiometric cells of 168 atoms, with no surface and no hydrogen of their own. A learned potential cooled each from a melt, at 10 K/ps from 1,900 to 700 K, at no pressure. r²SCAN relaxed the cells to zero pressure, though a cube keeps a shear stress of about 1 GPa, and aged them: it put a vacancy (neutral, and +2) or a proton at each O, or a hydride beside each metal atom, relaxed, undid that and relaxed again, and kept any form that was over 0.04 eV lower with no O–O or metal–metal bond. A wider search can still find lower ones. A sputtered or ALD film isn't made so, and its structure may differ.", "known_errors": "At 30 sites of ten such defects in three compositions, r²SCAN's search was repeated with up to twice the starts and other random shakes. Of their 55 forms, 51 kept their energy within 0.05 eV. The other four differed by 0.3 to 0.5 eV (20 to 35% of r²SCAN's mean gap), two each way, so a search can miss a lower form. In cells four times as large, relaxed again in r²SCAN at the lower cutoff and with no new search, 55 formation energies moved by 0.13 eV, and 39 levels by 0.12 (root mean squares; both about 9% of that gap). Those of charged added O, of two holes and of two trapped electrons moved by up to 0.5. At the same structures, 16 r²SCAN levels differed in VASP by 0.04 eV, and 47 formation energies by 0.08 (root mean squares; 3 and 6% of that gap).", "lab_check": "No energy or level of this defect in an amorphous film was compared with a measurement, so those and their trends with composition are unchecked. In crystals, the enthalpies of making ZnF₂ and GaF₃ from their metals' oxides and F₂, with O₂ given off, were compared with measured ones, at 298 K and with r²SCAN's harmonic modes. HSE06's were 2.5% off (0.05 eV for each F; a root mean square), within our bar of 0.2 eV, r²SCAN's and DD-PBE0's 3%, and HISS's 6%. HSE06's gap of amorphous InGaZnO₄ is 21% under measured ones, and DD-PBE0's and HISS's are 8 to 9% over.", "cell": {"atoms": "In24 Ga24 Zn24 O96", "side_Å": 12.84, "film's_density_g/cm³": 5.84}, "site": "cell 5, site 92, an O that was chosen at random, apart from its cell's others", "cell's_gap_eV": {"r²SCAN": 1.36, "HSE06": 2.48, "DD-PBE0": 3.43, "HISS": 3.39, "HSE06, relaxed": 2.52}, "calculated_static_permittivity_in_the_correction": 13.1, "charges": [{"charge": "−1", "starting_structures": "45", "it_is": "a fluoride ion", "its_anions": [{"atom": "F", "its_metals_(and_how_many_O_each_has)": "In at 2.10 Å (5 O), In at 2.23 Å (4 O)", "Bader_charge_e": -0.8}], "from_the_chosen_site_Å": 5.75, "film's_change": {"furthest_move": "O by 0.63 Å", "move_over_0.5_Å": "1 O"}, "atoms_within_3.5_Å_xyz": "F 0.00 0.00 0.00; In 1.46 0.88 -1.23; In -1.57 1.09 1.14; O -1.16 -0.59 2.25; O 0.87 2.55 -0.12; O -1.23 -2.27 -0.90; O -2.04 1.81 -0.74; O 1.18 -0.73 -2.58; In -1.34 -2.40 1.27; Ga 0.21 -2.29 -1.98; O 3.04 0.11 -0.09; O 1.24 -2.08 1.95; Ga 0.51 -0.72 2.98; Zn 2.68 -1.81 0.44; O 1.53 0.76 2.79; O 1.72 -2.81 -0.97", "its_own_atoms'_wavenumbers_cm⁻¹": [423, 263, 164], "formation_energy_eV": {"r²SCAN": -3.23, "HSE06": -3.13, "DD-PBE0": -3.57, "HISS": -3.72, "HSE06, relaxed": -3.16}, "of_which_the_images'_correction_in_r²SCAN_eV": 0.1, "to_add_for_a_free_energy_eV": {"against": "1 bar of F₂", "100 °C": 0.32, "250 °C": 0.44}}], "note_on_the_runs": "A run of rough relaxations has up to four, with the time of all and the steps of the longest.", "run_times": ["rough r²SCAN relaxations of a search, in our DFT code, 14 runs (168 to 169 atoms): 52 to 1,556 s each on 4 vCPUs (AMD EPYC, Intel Xeon).", "relaxations with a learned potential, and not DFT (169 atoms): 7 s on one shared H100.", "r²SCAN relaxation and single point, in our DFT code (169 atoms): 250 s on 8 vCPUs (AMD EPYC).", "single points in HSE06, DD-PBE0, HISS, with the search for lower states, in our DFT code (169 atoms): 49 s on one H100.", "HSE06 relaxation and single point, in our DFT code (169 atoms): 25 s on one H100.", "r²SCAN force constants by finite differences, in our DFT code, 2 runs (168 to 169 atoms): 182 to 259 s each on 8 vCPUs (AMD EPYC).", "the molecule F₂ in each method, with its modes, in our DFT code (2 atoms): 120 s on 8 vCPUs (AMD EPYC).", "r²SCAN relaxation and single point, in our DFT code (168 atoms): 12 s on one H200.", "single points in HSE06, DD-PBE0, HISS, with the search for lower states, in our DFT code (168 atoms): 46 s on one H200.", "HSE06 relaxation and single point, in our DFT code (168 atoms): 19 s on one H200.", "single points in r²SCAN, HSE06, DD-PBE0, HISS, with the search for lower states, in our DFT code (168 atoms): 130 s on one H100.", "single points in HSE06, with the search for lower states, in our DFT code (168 atoms): 35 s on one H200."]}